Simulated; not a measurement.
{"formula": "Zn2NiMn3O8", "space_group": "C2/m", "property": "Bader charges", "method": {"name": "r²SCAN+U (U = 2.4 eV on Ni and 1.7 eV on Mn), with Bader's analysis of the density", "program": "our DFT code", "known_error": "In our tests on over 100 crystals, our DFT code's and VASP's mean charges of an element differed by 0.01 e in the median, and by about 0.3 e at most, in perchlorates, where our DFT code's match a calculation with all the electrons."}, "notes": ["Sites are numbered by element in the order of the structure's list, and are given only where an element's atoms differ by 0.05 e or more.", "A Bader charge is not an oxidation state: in a salt it's usually smaller, and in an alloy it also counts how the atoms share the space.", "Our own script averages the atoms' charges, and gives any maximum of the density on a bond between two like atoms of a non-metal or metalloid to those atoms.", "The remaining notes are on the crystal's structure and ground state.", "In our tests on oxides, the gap in r²SCAN with a U missed measured ones by 0.5 eV on average, and was about as often too wide as too narrow.", "r²SCAN+U can choose the wrong magnetic order, or give one to a crystal that really has none."], "structure": {"cell": {"a": 10.063, "b": 5.954, "c": 5.962, "beta": 124.95}, "sites": [["Zn", "4i", 0.3748, 0, 0.6017], ["Ni", "2a", 0, 0, 0], ["Mn", "2c", 0, 0, 0.5], ["Mn", "4e", 0.25, 0.25, 0], ["O", "4i", 0.2305, 0, 0.7182], ["O", "4i", 0.2453, 0, 0.1994], ["O", "8j", 0.0128, 0.2247, 0.7458]], "relaxed_in": "r²SCAN+U (U = 2.4 eV on Ni and 1.7 eV on Mn)", "starting_structure": "a guess, made by putting other elements into another crystal's structure, and relaxing or resizing it with learned potentials"}, "values": {"mean_charges_e": {"Zn": 1.35, "Ni": 1.31, "Mn": 1.89, "O": -1.21}, "charges_of_unlike_sites_e": {"Mn1": 2.0, "Mn2": 1.83}, "mean_basin_volumes_Å3": {"Zn": 10.7, "Ni": 8.7, "Mn": 7.4, "O": 11.8}}, "ground_state": {"method": "r²SCAN+U", "program": "our DFT code", "energy_above_hull_meV_per_atom": 15, "magnetic_order": "ferrimagnetic"}, "run_times": {"this_property": ["Our DFT code, r²SCAN+U single point with Bader charges (14 atoms, 294 k-points, spin-polarised): 34 s on 16 vCPUs (AMD EPYC)."]}}